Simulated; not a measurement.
{"formula": "Zn2Mo3O8", "space_group": "P6_3mc", "property": "phonon spectrum", "method": {"name": "harmonic phonons by finite displacements in r²SCAN+U", "program": "The DFT code for the forces and phonopy 4.13 for the interpolation, with our own scripts for the force constants and sums", "known_error": "In our tests of r²SCAN on insulators without moments, the highest optical frequency at Γ, without any longitudinal shift, was typically 1.3% from the measured one (91 crystals) and the entropy at 298 K 1.2% (62), with nine in ten within about 6 and 4%, but one soft polar mode was 30% too low."}, "notes": ["The force constants are from frozen waves at 4 distinct wavevectors, on a superlattice that is at least 11 Å across.", "The LO–TO splitting is from Born charges and ε∞ found by perturbation theory with r²SCAN+U.", "The sums over the modes are given whether or not the crystal survives to each temperature, and leave out anharmonicity and thermal expansion.", "An instability between the calculated wavevectors could be missed, as could a weak one to a uniform strain.", "The Debye temperature is that of a Debye spectrum with the same mean frequency, and can lie far from the usual one, which rests on the sound waves.", "The dispersion's lines are in the reciprocal axes of the conventional cell, and run from Γ up to the wave that doubles the primitive cell. A point with * is interpolated, which is least sure for the lowest branches, and can make a real mode imaginary. At ζ = 0 the longitudinal modes have their shift for that direction.", "The remaining notes are on the crystal's structure and ground state.", "A U works against bonds between atoms of Mo or W, and favours moments in their place. There are such bonds in this crystal, whose energy above the hull may therefore be much too high, unless the competing phases have them too.", "In our tests on oxides, the gap in r²SCAN with a U missed measured ones by 0.5 eV on average, and was about as often too wide as too narrow."], "values": {"has_imaginary_modes": false, "highest_frequency_cm-1": 848, "optical_frequencies_at_gamma_cm-1": [67, 67, 134, 134, 148, 148, 157, 157, 160, 174, 174, 175, 175, 183, 188, 210, 210, 212, 212, 230, 230, 271, 271, 282, 282, 298, 298, 316, 316, 343, 343, 350, 350, 367, 373, 388, 391, 401, 402, 437, 437, 440, 440, 446, 446, 453, 453, 456, 457, 462, 468, 468, 474, 474, 496, 514, 514, 517, 517, 548, 555, 555, 562, 562, 587, 642, 654, 741, 741, 741, 748, 748, 751, 810, 848], "frequencies_at_zone_boundary_cm-1": {"A": [44, 44, 44, 44, 102, 102, 148, 148, 148, 148, 148, 148, 173, 173, 173, 173, 185, 185, 212, 212, 212, 212, 257, 257, 275, 275, 275, 275, 307, 307, 307, 307, 348, 348, 348, 348, 372, 372, 389, 389, 402, 402, 440, 440, 440, 440, 448, 448, 448, 448, 458, 458, 471, 471, 471, 471, 497, 497, 515, 515, 515, 515, 559, 559, 559, 559, 574, 574, 650, 650, 745, 745, 745, 745, 750, 750, 847, 847], "M": [102, 103, 110, 114, 119, 123, 137, 144, 150, 151, 154, 158, 167, 178, 178, 193, 195, 199, 217, 221, 226, 229, 231, 255, 258, 264, 293, 294, 299, 305, 320, 320, 324, 332, 336, 341, 384, 390, 402, 402, 410, 410, 413, 419, 420, 426, 429, 440, 446, 447, 448, 448, 459, 460, 483, 496, 509, 510, 512, 515, 533, 537, 543, 545, 554, 593, 598, 605, 624, 632, 733, 736, 737, 740, 774, 787, 803, 803], "L": [105, 105, 107, 107, 128, 128, 129, 129, 152, 152, 156, 156, 182, 182, 188, 188, 193, 193, 215, 215, 225, 225, 244, 244, 261, 261, 295, 295, 302, 302, 324, 324, 326, 326, 336, 336, 388, 388, 403, 403, 410, 410, 416, 416, 423, 423, 433, 433, 447, 447, 447, 447, 460, 460, 489, 489, 510, 510, 514, 514, 538, 538, 541, 541, 574, 574, 596, 596, 631, 631, 735, 735, 738, 738, 781, 781, 803, 803]}, "dispersion_cm-1": {"(ζ, 0, 0)": {"ζ = 0": [0, 0, 0, 67, 67, 134, 134, 148, 148, 157, 157, 160, 174, 175, 175, 175, 183, 188, 210, 210, 212, 213, 230, 230, 271, 271, 282, 290, 298, 316, 316, 317, 343, 350, 351, 351, 367, 373, 388, 391, 401, 402, 437, 437, 440, 446, 446, 453, 453, 456, 457, 460, 462, 468, 468, 474, 496, 508, 514, 517, 517, 547, 548, 555, 555, 562, 587, 594, 642, 654, 741, 741, 748, 748, 751, 768, 810, 848], "ζ = 1/4*": [52, 62, 91, 114, 117, 122, 129, 146, 152, 153, 161, 162, 167, 177, 183, 183, 187, 193, 196, 208, 211, 220, 228, 235, 262, 275, 282, 294, 306, 318, 328, 331, 335, 337, 340, 348, 370, 375, 395, 396, 408, 409, 427, 427, 431, 433, 435, 444, 446, 452, 452, 459, 462, 469, 472, 485, 503, 512, 513, 516, 523, 545, 545, 554, 554, 567, 596, 599, 630, 647, 737, 739, 743, 744, 766, 772, 805, 829], "ζ = 1/2": [102, 103, 110, 114, 119, 123, 137, 144, 150, 151, 154, 158, 167, 178, 178, 193, 195, 199, 217, 221, 226, 229, 231, 255, 258, 264, 293, 294, 299, 305, 320, 320, 324, 332, 336, 341, 384, 390, 402, 402, 410, 410, 413, 419, 420, 426, 429, 440, 446, 447, 448, 448, 459, 460, 483, 496, 509, 510, 512, 515, 533, 537, 543, 545, 554, 593, 598, 605, 624, 632, 733, 736, 737, 740, 774, 787, 803, 803]}, "(ζ, ζ, 0)": {"ζ = 0": [0, 0, 0, 67, 67, 134, 134, 148, 148, 157, 157, 160, 174, 175, 175, 175, 183, 188, 210, 210, 212, 213, 230, 230, 271, 271, 282, 290, 298, 316, 316, 317, 343, 350, 351, 351, 367, 373, 388, 391, 401, 402, 437, 437, 440, 446, 446, 453, 453, 456, 457, 460, 462, 468, 468, 474, 496, 508, 514, 517, 517, 547, 548, 555, 555, 562, 587, 594, 642, 654, 741, 741, 748, 748, 751, 768, 810, 848], "ζ = 1/3*": [105, 118, 120, 120, 129, 133, 133, 145, 154, 154, 155, 159, 159, 181, 189, 189, 200, 200, 210, 210, 224, 228, 232, 232, 277, 277, 281, 281, 304, 304, 307, 315, 344, 344, 345, 357, 381, 384, 384, 385, 412, 416, 416, 418, 421, 421, 437, 437, 441, 441, 452, 452, 457, 457, 505, 510, 510, 511, 511, 515, 515, 523, 551, 551, 568, 590, 590, 591, 626, 626, 732, 735, 741, 741, 773, 787, 799, 799], "ζ = 1/2": [102, 103, 110, 114, 119, 123, 137, 144, 150, 151, 154, 158, 167, 178, 178, 193, 195, 199, 217, 221, 226, 229, 231, 255, 258, 264, 293, 294, 299, 305, 320, 320, 324, 332, 336, 341, 384, 390, 402, 402, 410, 410, 413, 419, 420, 426, 429, 440, 446, 447, 448, 448, 459, 460, 483, 496, 509, 510, 512, 515, 533, 537, 543, 545, 554, 593, 598, 605, 624, 632, 733, 736, 737, 740, 774, 787, 803, 803]}, "(0, 0, ζ)": {"ζ = 0": [0, 0, 0, 67, 67, 134, 134, 148, 148, 157, 157, 160, 174, 174, 175, 175, 185, 188, 210, 210, 212, 212, 230, 270, 271, 271, 282, 282, 298, 298, 316, 316, 343, 343, 351, 351, 367, 378, 388, 391, 401, 402, 437, 437, 440, 440, 446, 446, 453, 453, 456, 462, 468, 468, 474, 474, 496, 496, 514, 514, 517, 517, 555, 555, 562, 562, 563, 587, 642, 657, 741, 741, 748, 748, 750, 751, 846, 848], "ζ = 1/4*": [23, 23, 53, 61, 61, 139, 139, 142, 148, 148, 154, 154, 173, 173, 175, 175, 185, 186, 211, 211, 212, 212, 241, 267, 272, 272, 280, 280, 300, 300, 313, 313, 345, 345, 350, 350, 368, 377, 388, 390, 402, 402, 438, 438, 440, 440, 446, 446, 451, 451, 456, 460, 469, 469, 473, 473, 496, 497, 514, 514, 517, 517, 557, 557, 561, 561, 566, 583, 645, 655, 742, 742, 747, 747, 750, 751, 846, 847], "ζ = 1/2": [44, 44, 44, 44, 102, 102, 148, 148, 148, 148, 148, 148, 173, 173, 173, 173, 185, 185, 212, 212, 212, 212, 257, 257, 275, 275, 275, 275, 307, 307, 307, 307, 348, 348, 348, 348, 372, 372, 389, 389, 402, 402, 440, 440, 440, 440, 448, 448, 448, 448, 458, 458, 471, 471, 471, 471, 497, 497, 515, 515, 515, 515, 559, 559, 559, 559, 574, 574, 650, 650, 745, 745, 745, 745, 750, 750, 847, 847]}}, "density_of_states": {"bin_width_cm-1": 50, "percent_of_modes": [0, 2, 8, 13, 7, 5, 10, 5, 14, 8, 10, 6, 3, 0, 5, 3, 2]}, "mean_frequency_cm-1": 388, "mean_frequency_by_element_cm-1": {"Zn": 183, "Mo": 280, "O": 479}, "debye_temperature_of_the_mean_frequency_K": 744, "widest_gap_cm-1": 75, "branch_groups": [{"branches": 36, "range_cm-1": [0, 357], "kinetic_energy_percent": {"Mo": 38, "Zn": 32, "O": 30}}, {"branches": 32, "range_cm-1": [367, 605], "kinetic_energy_percent": {"O": 87, "Mo": 12}}, {"branches": 2, "range_cm-1": [622, 657], "kinetic_energy_percent": {"O": 97}}, {"branches": 6, "range_cm-1": [732, 787], "kinetic_energy_percent": {"O": 92}}, {"branches": 2, "range_cm-1": [799, 848], "kinetic_energy_percent": {"O": 91}}], "zero_point_energy_meV_per_atom": 72.1, "vibrational_free_energy_meV_per_atom": {"50 K": 72, "100 K": 71, "200 K": 64, "298 K": 50, "600 K": -28, "1000 K": -186}, "vibrational_entropy_J_per_K_mol_atoms": {"50 K": 0.7, "100 K": 3.4, "200 K": 10.4, "298 K": 17.0, "600 K": 31.6, "1000 K": 43.7}, "isochoric_heat_capacity_J_per_K_mol_atoms": {"50 K": 1.9, "100 K": 6.4, "200 K": 14.1, "298 K": 18.4, "600 K": 22.9, "1000 K": 24.2}, "isochoric_specific_heat_at_298_K_J_per_g_K": 0.438, "mean_on_site_force_constant_N_per_m": {"Zn": 152, "Mo": 581, "O": 243}, "rms_displacement_along_one_axis_at_298_K_Å": {"Zn": 0.073, "Mo": 0.055, "O": 0.071}, "rms_displacement_along_one_axis_at_0_K_Å": {"Zn": 0.04, "Mo": 0.03, "O": 0.052}, "rms_displacement_by_axis_at_298_K_Å": {"Zn": {"c": 0.068, "perpendicular to c": 0.076}, "Mo": {"c": 0.059, "perpendicular to c": 0.053}, "O": {"c": 0.073, "perpendicular to c": 0.07}}}, "structure": {"cell": {"a": 5.773, "c": 9.91}, "sites": [["Zn", "2b", "1/3", "2/3", 0], ["Zn", "2b", "1/3", "2/3", 0.4318], ["Mo", "6c", 0.1454, 0.8546, 0.6982], ["O", "2a", 0, 0, 0.0554], ["O", "2b", "1/3", "2/3", 0.8039], ["O", "6c", 0.1669, 0.8331, 0.3146], ["O", "6c", 0.4882, 0.5118, 0.5831]], "relaxed_in": "r²SCAN+U (U = 2.7 eV on Mo)", "starting_structure": "a measured one from the Crystallography Open Database"}, "ground_state": {"method": "r²SCAN+U", "program": "dft", "energy_above_hull_meV_per_atom": 94, "magnetic_order": "none"}, "notes_on_the_results": {"notes": ["The optical frequencies at Γ are without the shift of the longitudinal modes, which takes none above the highest.", "The zone's boundary is listed only where a wave doubles the cell. The softest mode there has 57% of its kinetic energy on Mo, 22% on O and 21% on Zn, and moves the atoms mostly perpendicular to c."]}, "run_times": {"this_property": ["r²SCAN+U single point (26 atoms, 144 k-points): 43 s on 4 vCPUs (AMD EPYC).", "r²SCAN+U single point, 76 runs: from 26 s (26 atoms, 144 k-points) to 1.7 min (52 atoms, 72 k-points) on 16 vCPUs (AMD EPYC), summing to 74 min.", "r²SCAN+U DFPT permittivity and Born charges with their ground state (26 atoms, 75 k-points, 144-point k-mesh for the field's response in a reduced basis): 5.2 min on 16 vCPUs (AMD EPYC).", "phonopy, phonon spectrum and thermal properties from given force constants (26 atoms): 7 s on 4 vCPUs (AMD EPYC).", "phonopy, phonon density of states from given force constants (26 atoms): 5 s on 4 vCPUs (Intel Xeon).", "phonopy, phonon dispersion from given force constants (26 atoms): 2 s on 4 vCPUs (Intel Xeon).", "Together these used 21 vCPU-hours."]}}